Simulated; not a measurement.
{"property": "adsorption energy", "adsorbate": "PH3", "adsorbate_name": "phosphine", "adsorbate_formula": "H3P", "surface": "bare Mo(110)", "series": ["Adsorption of the hydrides of Si, P, S and Cl on bare Mo(110), changing the element", "Adsorption of the hydrides of group 15 on bare Mo(110), changing the element", "Adsorption of the compounds MH3 on bare Mo(110), changing the central atom M", "Adsorption of PH3 on the close-packed faces of bare metals, changing the metal", "Adsorption of PH3 on the metals, nitrides and oxides that meet in selective deposition, changing the surface"], "definition": "The energy of the slab with one adsorbate, less those of the relaxed clean slab and the free adsorbate, so that a negative one means binding. It has no zero-point, thermal or spin–orbit term.", "method": "Plane-wave PAW DFT, with a dipole correction and Gaussian smearing of 0.2 eV, extrapolated to none. r²SCAN+rVV10 relaxed the slabs at a cutoff of 570 eV with a Γ-centred 3×3 mesh. rev-vdW-DF2, vdW-DF2 and RPBE each relaxed the lowest structure and its references again, with no search of its own (so a looser form may be lower in it) and with the slab scaled to its own lattice, at 510 eV (570 for vdW-DF2). The free adsorbate is in a box, at Γ with 0.01 eV of smearing. The DFT code's cutoffs are the middle of a smooth edge, and its single points have its search for lower electronic states. The slab's runs have no spin.", "slab": "The slab was cut from the bulk crystal, with 4 atomic layers. The lowest 2 are held at the bulk's places. Its cell has 64 Mo, and one adsorbate on one side, which is 0.89 per nm².", "search": "The learned potential PET-MAD with D3 and another learned potential proposed poses from 208 starts and 48 further moves. DFT took a few steps in 15 trials, and went on to relax 10. The search was for the whole molecule, and didn't look for its reactions, whose products may lie much lower. Whichever whole structure was lowest was relaxed further, with a tolerance of 0.005 eV/Å, and 1 that then reacted was dropped, with any similar ones. Starts were put in contact, so a barrier may lie between the gas and a structure here.", "known_errors": "Against 21 measured energies of atoms, CH₃, CO and NO on late transition metals, most at a higher coverage than ours, r²SCAN+rVV10 failed our check. It missed them by 0.55 eV on average (23% of their mean), always binding too strongly, and changes between like cases by 0.14 eV (38%). The other methods' errors in the energies were 20% in rev-vdW-DF2, 8% in vdW-DF2 and 8% in RPBE. For CO and NO alone r²SCAN+rVV10's error was 51%, and it put CO on another site on 4 of 5 metals where it is measured on top. None of those adsorbates had P. Against the RPA on its own structures, on Cu, Ru, Mo and TiN, r²SCAN+rVV10 bound molecules more strongly by 0.42 eV on average (44%, in 38 cases), and atoms and radicals by 0.45 eV (12%, in 17). rev-vdW-DF2 did so by 21% and 13%. In 70 random cases, two searches that were at least as thorough as this one differed by over 0.05 eV in five (by up to 1.2 eV, or about 50%), and in a sixth only one of them found a minimum with the molecule whole. So a lower structure is missed in a few per cent or more. In 25 cases, 1.3 to 2 times the area moved the energy by 0.02 eV on average (1%), and 0.19 at most. On ten metallic faces two more held layers moved CO's and O's energies by 0.06 eV on average (2%), and by 0.13 at most.", "outcome": "Each start reacted when DFT relaxed it, or ended in or near a structure that reacted when it was relaxed further, so there is no value for the whole adsorbate. The rest is for the lowest product of those starts or of the same at other sites, which needn't be the lowest that there is.", "energy_of_that_product_eV": {"r²SCAN+rVV10": -4.94, "rev-vdW-DF2": -4.46, "vdW-DF2": -3.38, "RPBE": -3.76}, "agreement": "The 4 functionals agree on the sign. They span 1.56 eV, or 32% of r²SCAN+rVV10's value.", "in_r²SCAN+rVV10": {"geometry": {"about": "A bond here is a distance within 0.4 Å of the sum of two covalent radii, or 0.3 Å with H.", "binding": "It is split into P (bonded to the surface's Mo) and 3 × H (bonded to the surface's Mo). Within the adsorbate 3 P–H bonds opened.", "bonds_to_the_surface": {"adsorbate P (which had bonds to 3 H) to surface Mo": {"ang": [2.37, 2.37, 2.74, 2.74], "bond_index_ICOBI": [0.77, 0.77, 0.37, 0.37]}, "adsorbate H (which had bonds to 1 P) to surface Mo": {"ang": [1.94, 1.94, 1.95, 1.99, 2.0, 2.01, 2.02, 2.02, 2.02], "bond_index_ICOBI": [0.26, 0.26, 0.26, 0.23, 0.23, 0.22, 0.22, 0.21, 0.21]}}, "height_of_its_lowest_P_over_the_outermost_Mo_ang": 1.73, "largest_move_in_the_slab_but_for_H_ang": {"Mo": 0.12}, "shortest_distance_to_its_periodic_images_ang": 5.38}, "rVV10's_term_within_the_whole_eV": -0.28, "bader_charges_e": {"net_on_the_adsorbate's_atoms": -2.24, "at_its_closest_bonds_before_and_after": {"adsorbate P (which had bonds to 3 H)": [1.52, -0.78], "adsorbate H (which had bonds to 1 P)": [-0.51, -0.48], "surface Mo": [-0.07, 0.29]}}, "dipole_of_the_free_adsorbate_debye": 0.64, "work_function_clean_and_covered_eV": [4.74, 4.86], "d_band_centre_of_the_clean_site_from_the_fermi_level_eV": {"Mo": -0.22}, "other_relaxed_structures": [{"binding": "It is split into P (bonded to the surface's Mo) and 3 × H (bonded to the surface's Mo). Within the adsorbate 3 P–H bonds opened.", "energy_from_the_same_zero_eV": -4.41}], "structure": {"about": "In Å, from the slab's nearest atom, with z along the outward normal.", "cell_ang": [[10.891, 0.0, 0.0], [-3.63, 10.268, 0.0], [0.0, 0.0, 24.0]], "adsorbate": ["P -3.66 -1.30 1.75", "H -6.79 0.91 1.14", "H -1.28 0.95 1.10", "H -6.07 -3.53 1.10"], "nearest_atoms_of_the_slab": ["Mo 0.00 0.00 0.00", "Mo -7.34 -2.56 0.00", "Mo -5.44 -0.03 0.10", "Mo -6.40 -5.16 0.00", "Mo -0.97 2.59 0.01", "Mo -4.62 -2.63 0.04", "Mo -6.39 2.54 0.02", "Mo -2.74 0.06 0.04", "Mo -8.19 -0.01 0.02", "Mo -1.89 -2.56 0.08", "Mo -9.14 2.59 -0.01", "Mo -3.65 -5.18 -0.01", "Mo -3.71 2.59 -0.01", "Mo -7.30 1.27 -2.13", "Mo -5.51 -3.88 -2.17", "Mo -1.85 1.31 -2.17", "Mo -9.14 -5.14 0.00", "Mo 0.87 1.28 -2.13", "Mo -3.68 -1.29 -2.15", "Mo -8.23 -3.85 -2.13"]}}, "as_the_other_functionals_relaxed_it": {"rev-vdW-DF2": {"lattice_longer_by_percent": 0.1, "bond_from_its_P_to_Mo_ang": 2.38}, "vdW-DF2": {"lattice_longer_by_percent": 2.7, "bond_from_its_P_to_Mo_ang": 2.43}, "RPBE": {"lattice_longer_by_percent": 1.0, "bond_from_its_P_to_Mo_ang": 2.4}}, "orbital_levels_from_the_vacuum_eV": {"about": "An empty level within 1.2 eV of the vacuum is left out.", "r²SCAN+rVV10": {"free_adsorbate": {"highest_filled": -6.95}}}, "runs_below": "They are those on the slab with its adsorbate, and any that ran out of memory. The references' had like inputs, and are left out with their warnings. The first steps were stopped after six on purpose, which the DFT code can call a failure.", "run_times": ["relaxations with a learned potential, and not DFT (68 atoms): 21 s on one shared H100.", "search for poses with the learned potential PET-MAD-S 1.6.0 and D3 (68 atoms): 664 s on 16 vCPUs (AMD EPYC).", "r²SCAN+rVV10 first steps from several poses in the DFT code, 5 runs (68 atoms): 408 to 1,538 s each on 8 vCPUs (AMD EPYC).", "r²SCAN+rVV10 relaxation, 10 runs (68 atoms): 162 to 1,262 s each on 8 vCPUs (AMD EPYC).", "r²SCAN+rVV10 forces at displaced structures, for vibrations, in the DFT code (68 atoms): 3,678 s on 8 vCPUs (AMD EPYC).", "r²SCAN+rVV10 single point, 4 runs (68 atoms): 227 to 745 s each on 8 vCPUs (AMD EPYC).", "rev-vdW-DF2 relaxation (68 atoms): 207 s on 8 vCPUs (AMD EPYC).", "rev-vdW-DF2 single point (68 atoms): 121 s on 8 vCPUs (AMD EPYC).", "vdW-DF2 relaxation (68 atoms): 336 s on 8 vCPUs (AMD EPYC).", "vdW-DF2 single point (68 atoms): 145 s on 8 vCPUs (AMD EPYC).", "RPBE relaxation (68 atoms): 215 s on 8 vCPUs (Intel Xeon).", "RPBE single point (68 atoms): 106 s on 8 vCPUs (AMD EPYC)."]}